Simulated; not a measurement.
{"formula": "Ti2InC", "space_group": "P6_3/mmc", "property": "the elastic constants, and the bulk, shear and Young's moduli", "method": {"name": "small strains, starting from the crystal as relaxed in revPBE+D3", "program": "our DFT code", "run_in": "revPBE+D3", "as_run": ["Our DFT code strained the relaxed crystal, in revPBE+D3."], "in_general": "The cell is strained slightly along each independent direction, its atoms are relaxed, and the elastic constants are read from the stresses, in the ground state's own method and magnetic order. The moduli are Hill's means for a dense polycrystal at 0 K. They say how a perfect crystal gives at first, and nothing of when it yields or breaks. Our DFT code, VASP or ABINIT gives the forces and stresses, and our own scripts fit the constants to them. Outside our DFT code they also relax the atoms, and they correct VASP's stress for its cutoff."}, "notes": ["Our DFT code strained the relaxed crystal, in revPBE+D3."], "structure": {"cell": {"a": 3.09, "c": 13.927}, "sites": [["Ti", "4f", "1/3", "2/3", 0.5797], ["In", "2c", "1/3", "2/3", 0.25], ["C", "2a", 0, 0, 0]], "relaxed_in": "revPBE+D3", "starting_structure": "a calculated one from the Materials Project"}, "values": {"bulk_modulus_in_GPa": 146, "shear_modulus_in_GPa": 113, "Young's_modulus_in_GPa": 270}, "notes_on_the_results": {"notes": ["Elastic constants in GPa (atoms relaxed under strains of about 2%, x along a and y in the plane of a and b): C₁₁ = 315, C₁₂ = 71.9, C₁₃ = 63.6, C₃₃ = 286, C₄₄ = 104.", "A polycrystal, by Hill's mean: bulk modulus 146 GPa, shear modulus 113 GPa, Young's modulus 270 GPa, Poisson's ratio 0.19."]}, "run_times": {"this_calculation": ["Our DFT code, revPBE+D3 relaxation in a fixed cell for the elastic constants, 4 runs (8 atoms, 2,420 k-points): from 6 s (3 steps) to 47 s (5 steps) on 16 vCPUs, summing to 1.7 min."]}}